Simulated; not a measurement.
{"formula": "PrCuO2", "space_group": "R-3m", "property": "dielectric response", "method": {"name": "r²SCAN perturbation theory, at 0 K", "program": "our DFT code", "known_error": "In our tests against measurements, in r²SCAN, electronic permittivities under 5, in transition metals' compounds, were typically 10% off (4 crystals), and static ones under 20 were 4% off (85, mostly measured at room temperature); in oxides with 4f in the core, three electronic ones were within 7% and four static ones under 30 were 1 to 22% off."}, "notes": ["Our six compounds of Cu had electronic permittivities 15 to 38% too high.", "The indices and the reflectance, at normal incidence, hold well below the gap and above the vibrations, and the polarisability is by Clausius and Mossotti's relation. A single permittivity is a mean over directions, and the single index and the reflectance follow from the mean electronic permittivity. The principal indices are listed lowest first, and the birefringence is their spread.", "Tensors have x along a and y in the plane of a and b, and a Born tensor is that of the atom at its site's listed position, with a row for each direction of the field.", "The listed frequencies are harmonic, at Γ and transverse, with each degenerate set given once. Stability away from Γ wasn't calculated.", "The remaining notes are on the crystal's structure and ground state.", "Pr is calculated as trivalent, with its 4f electrons held in the core, so their moment and levels are left out. Its PAW file is pslibrary's, regenerated with an added f projector that was set by agreement with VASP.", "r²SCAN binds monovalent Cu in oxides too weakly against divalent Cu and the metal, by about 0.1 eV for each Cu atom in our test against measurement. So it makes Cu₂O unstable against CuO and Cu, though the real one is stable. Pr's filled 4f level can really lie above the anions' bands, and narrow the gap greatly.", "r²SCAN puts Cu's and Ag's filled d levels too high, so such a compound's gap is typically 0.8 to 1.5 eV too narrow, and can close."], "values": {"static_permittivity": 11.7, "electronic_permittivity": 4.63, "ionic_permittivity": 7.11, "refractive_index": 2.15, "principal_refractive_indices": [2.055, 2.198, 2.198], "birefringence": 0.142, "reflectance_below_the_gap": 0.134, "electronic_polarisability_Å3_per_formula_unit": 9.25, "static_permittivity_tensor": [[13.4, 0, 0], [0, 13.4, 0], [0, 0, 8.5]], "electronic_permittivity_tensor": [[4.83, 0, 0], [0, 4.83, 0], [0, 0, 4.23]], "born_charges_e": [{"site": "Pr", "mean": 4.19, "tensor": [[4.56, 0, 0], [0, 4.56, 0], [0, 0, 3.45]]}, {"site": "Cu", "mean": 0.23, "tensor": [[-0.34, 0, 0], [0, -0.34, 0], [0, 0, 1.36]]}, {"site": "O", "mean": -2.21, "tensor": [[-2.11, 0, 0], [0, -2.11, 0], [0, 0, -2.4]]}], "infrared_active_frequencies_cm-1": [114, 197, 294, 620], "permittivity_that_each_adds": [2.22, 1.02, 3.46, 0.4], "other_optical_frequencies_cm-1": [351, 664], "highest_polar_longitudinal_frequency_cm-1": 708}, "structure": {"cell": {"a": 3.796, "c": 17.014}, "sites": [["Pr", "3a", 0, 0, 0], ["Cu", "3b", 0, 0, 0.5], ["O", "6c", 0, 0, 0.3944]], "relaxed_in": "r²SCAN", "starting_structure": "a measured one from the Crystallography Open Database"}, "ground_state": {"method": "r²SCAN", "program": "our DFT code", "energy_above_hull_meV_per_atom": 35, "magnetic_order_without_4f_moments": "none"}, "notes_on_the_results": {"notes": ["Of the 7.11 that the ions add to the mean permittivity, 3.46 comes from the vibration at 294 cm⁻¹ (kinetic energy 86% O), 2.22 from that at 114 cm⁻¹ (69% Cu and 31% Pr) and 1.02 from that at 197 cm⁻¹ (43% Cu, 40% Pr and 16% O). The polar vibrations' mean frequency, weighted by what each adds and taken over inverse squares, is 172 cm⁻¹.", "The lowest optical vibration's kinetic energy is 69% Cu and 31% Pr, and the highest one's 100% O.", "The structure's symmetry forbids piezoelectricity."]}, "run_times": {"this_property": ["Our DFT code, r²SCAN DFPT Γ-point phonons, permittivity and Born charges with their ground state (4 atoms, 196 k-points, 256-point k-mesh for the field's response in a reduced basis, 1,944-point k-mesh for the sum of the electric susceptibility): 3.0 min on 4 vCPUs (AMD EPYC)."]}}